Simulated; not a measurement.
{"material": "A free film of polar orthorhombic (Pca2₁) Hf0.5Zr0.5O2 with (001) faces, 6 layers of cations thick, in a 1×2 cell, at its crystal's own lattice, with 1 × (F⁻ added on the polarisation's positive face and O replaced by F on its negative one) in the cell", "series": ["A free film of polar orthorhombic (Pca2₁) Hf0.5Zr0.5O2 with (001) faces, 6 layers of cations thick, in a 1×2 cell, at its crystal's own lattice. What changes is what cancels the polarisation's bound charge.", "A free film of a compound in the phase polar orthorhombic (Pca2₁) with (001) faces, 6 layers of cations thick, in a 1×2 cell, at its crystal's own lattice, with 1 × (F⁻ added on the polarisation's positive face and O replaced by F on its negative one) in the cell. What changes is the compound.", "A free film of polar orthorhombic (Pca2₁) Hf0.5Zr0.5O2 with (001) faces, 6 layers of cations thick, in a 1×2 cell, at its crystal's own lattice, with n × (F⁻ added on the polarisation's positive face and O replaced by F on its negative one) in the cell. What changes is the number n."], "method": "Plane-wave PAW DFT in VASP 6.6.1, with static nuclei and a 600 eV cutoff, on a neutral periodic film of Zr12Hf12O47F2 with 14 Å of vacuum and a dipole correction. It was cut from the crystal's r²SCAN+rVV10 structure (indexed on a cell of 5.249, 5.038 and 5.061 Å at 90.0°, 90.0° and 90.0°), with a face of 5.038 × 10.498 Å at 90.0°. Hf and Zr fill alternate planes, which cross the film. Energies are on a 2×1 k-mesh that is shifted off Γ. Levels are on a 2×1 one with Γ, which can miss a band's edge, and so are HSE06's energies, as differences from r²SCAN+rVV10's. One-shot HSE06 is HSE06's energy and levels on r²SCAN+rVV10's orbitals, without self-consistency. There is no vibrational energy, substrate or electrode. The learned potential PET-MAD, with an electrostatic term of ours, relaxed 768 arrangements of a face on 1 cut of the crystal, with the inside held, and then 48 whole films. It also relaxed 8 starts made from the forms that like films take at another thickness or strain, in a smaller cell or in a like compound, or from its own with Hf and Zr exchanged. This film comes from such a start. With steps from PET-MAD, r²SCAN+rVV10 relaxed 7 structures, and this is the lowest that keeps the phase. The others ended +0.04, +0.19, +0.23, +0.28, +0.30 and +0.40 eV from it. No larger cell was searched, and no other phase unless this film or a like one fell into it. Its cations were cut only as they can be in the face's smallest cell. Every atom was free, with no symmetry. The other functionals' values are single points on that structure and on its crystal's. By our own marks, a film keeps its phase if at most a twentieth of its middle layers' bonds break, as few are new, and as vectors they lie within 0.35 Å of the crystal's on average. A bond that moves by over 1.2 Å counts as broken.", "known_errors": ["We have no measured energy for this sort of ending.", "The crystals' ionisation energies in HSE06, one-shot or self-consistent, against 9 from photoemission on oxides and GaN: 7% off on average (our mark is 10%), and 3 are too large in size; the changes between them are 71% off (mark 50%), and 24 of 27 go the right way. This missed our marks.", "A search with twice the effort, from another seed, found a lower form, by over 0.02 J/m², in 3 of 34 films with an ending or moved ions that keep their phase. The largest gain was 0.09 J/m², or 8% of their mean surface energy.", "The records give the forms so found, but a film with no such start may have missed as much.", "In PBEsol, Quantum ESPRESSO's energies for each area differ from VASP's by 1.1% on average, in 82 of our bare films.", "On average over the 306 of our bare Hf0.5Zr0.5O2 films that had both, one-shot HSE06 differs from self-consistent HSE06 by 0.2% in the energy for each area, +0.05 eV (+0.6%) in the ionisation energy and +0.13 eV (+2.4%) in the gap."], "doubts": ["Some of these results are doubtful; see the notes after them."], "thickness_at_the_crystal's_density_nm": 1.52, "r²SCAN+rVV10_phase": "Of the 84 bonds that its middle has as cut, it has broken 2, and it has made 2 new. As vectors they lie 0.26 Å from the crystal's. The coordination there is 6.6. So it keeps its phase.", "energies": {"about": "The film's energy over that of its crystal and the gases, for the area of its two faces, so it's their mean. The cell takes up 2 HF and gives off 1 H2O, as free molecules at 0 K.", "excess_energy_J_per_m2": {"r²SCAN+rVV10": 1.677, "r²SCAN": 1.421, "PBEsol": 1.35, "LDA": 1.572, "one-shot HSE06": 1.302, "HSE06": 1.297, "spread_as_percent_of_the_main_value": 23}, "the_compound's_usual_phase": "monoclinic (P2₁/c)", "the_film's_energy_over_that_phase's_crystal_and_the_gases_meV_per_cation": {"r²SCAN+rVV10": 500.6, "r²SCAN": 446.2, "PBEsol": 427.1, "LDA": 476.2, "one-shot HSE06": 425.0, "HSE06": 424.0}, "its_own_crystal's_part_of_that_meV_per_cation": {"r²SCAN+rVV10": 39.3, "r²SCAN": 55.3, "PBEsol": 55.8, "LDA": 43.9, "one-shot HSE06": 66.7, "HSE06": 67.1}, "energy_of_the_change_from_the_bare_film_eV": {"for": "each pair of charges", "r²SCAN+rVV10": -0.676, "r²SCAN": -0.347, "PBEsol": -0.427, "LDA": -1.053, "one-shot HSE06": -0.063, "HSE06": -0.078, "methods_agree_on_the_sign": "yes"}}, "r²SCAN+rVV10_stress": {"about": "The film's stress beyond its crystal's, as the mean of its two faces. It's positive where a face would shrink, and x is along the cell's first axis.", "excess_stress_N_per_m": {"xx": -1.32, "yy": 2.34, "xy": 0.39}}, "r²SCAN+rVV10_polarisation": {"the_crystal's_bound_charge_by_formal_charges": "1.83 e on each face of the cell (55 μC/cm²), positive on the bottom", "opposite_charge_of_the_moved_ions_e": 1, "cations'_mean_shift_against_the_anions_along_x_y_and_the_normal_A": {"in_the_crystal": [0.0, 0.0, -0.289], "in_the_film's_middle": [0.022, -0.016, -0.179]}, "about_that_shift": "The film's is the crystal's, plus the mean change in each middle cation's offset from the centre of the 8 anions that are its nearest in the unstrained crystal.", "that_shift_in_the_middle_along_the_crystal's_as_percent_of_it": 62}, "levels_eV": {"the_top's_vacuum_over_the_bottom's": {"r²SCAN+rVV10": -0.39, "r²SCAN": -0.39, "PBEsol": -0.36, "LDA": -0.35, "HSE06": -0.45}, "about_the_edges": "Against the vacuum beside each face. The film's own edges are its last filled and first empty levels, wherever in the film they lie. The crystal's edges are those of the bulk, placed by the mean potential at the middle layers' cations, so they leave out surface states and confinement.", "the_film's_own_edges": {"r²SCAN+rVV10": {"top": {"ionisation_energy": 7.74, "electron_affinity": 3.74}, "bottom": {"ionisation_energy": 8.14, "electron_affinity": 4.13}, "gap": 4.0}, "one-shot HSE06": {"top": {"ionisation_energy": 8.5, "electron_affinity": 3.28}, "bottom": {"ionisation_energy": 8.89, "electron_affinity": 3.68}, "gap": 5.21}, "HSE06": {"top": {"ionisation_energy": 8.48, "electron_affinity": 3.34}, "bottom": {"ionisation_energy": 8.93, "electron_affinity": 3.79}, "gap": 5.14}}, "the_crystal's_edges": {"r²SCAN+rVV10": {"top": {"ionisation_energy": 7.84, "electron_affinity": 3.25}, "bottom": {"ionisation_energy": 8.23, "electron_affinity": 3.65}, "gap": 4.58}, "one-shot HSE06": {"top": {"ionisation_energy": 8.59, "electron_affinity": 2.76}, "bottom": {"ionisation_energy": 8.98, "electron_affinity": 3.15}, "gap": 5.83}, "HSE06": {"top": {"ionisation_energy": 8.58, "electron_affinity": 2.85}, "bottom": {"ionisation_energy": 9.03, "electron_affinity": 3.3}, "gap": 5.73}}}, "r²SCAN+rVV10_structure": {"about": "Coordinations are Hoppe's effective ones, with their weighted bond lengths. An anion's charge is Bader's, with its hydrogens'. A face's anions are those down to 1.2 Å under its outer layer of cations.", "space_group_within_0.05_A": "P1", "its_cut_leaves_two_like_faces": false, "the_crystal": {"coordination": 6.8, "bond_A": 2.139, "bader_charge_e": 2.67, "anions": ["8 O on 3 cations at 2.11 Å, -1.33 e", "8 O on 4 cations at 2.18 Å, -1.34 e"]}, "layers_of_cations_from_the_top": {"coordination": [5.3, 6.7, 6.7, 6.4, 6.7, 5.2], "bond_A": [2.06, 2.15, 2.147, 2.128, 2.136, 2.065], "bader_charge_e": [2.6, 2.67, 2.68, 2.66, 2.66, 2.62]}, "spacings_between_them_A": [2.536, 2.577, 2.543, 2.564, 2.475], "their_changes_from_the_crystal's_percent": [0.2, 1.9, 0.5, 1.3, -2.2], "each_face's_anions_and_any_foreign_ones_inside": {"top": ["1 F on 2 cations at 2.17 Å, -0.78 e", "3 O on 2 cations at 1.97 Å, -1.23 e", "2 O on 3 cations at 2.13 Å, -1.34 e", "1 O on 4 cations at 2.24 Å, -1.37 e"], "bottom": ["1 F on 2 cations at 2.13 Å, -0.75 e", "4 O on 2 cations at 1.97 Å, -1.23 e", "1 O on 3 cations at 2.12 Å, -1.35 e", "2 O on 4 cations at 2.26 Å, -1.37 e"]}, "cell_A": [[5.038, 0.0, 0.0], [-0.003, 10.498, 0.0], [0.0, 0.0, 29.2]], "fractional_positions": {"O": "0.5889 0.5925 0.7604; 0.5504 0.8780 0.7566; 0.0264 0.3751 0.7552; 0.0872 0.6194 0.6981; 0.9006 0.1581 0.6939; 0.5160 0.3736 0.6848; 0.9464 0.9085 0.6736; 0.5821 0.6224 0.6728; 0.4535 0.8593 0.6708; 0.4216 0.1140 0.6678; 0.0206 0.3802 0.6633; 0.9542 0.5851 0.6043; 0.9293 0.0925 0.6006; 0.0627 0.8276 0.5953; 0.4598 0.4017 0.5916; 0.4745 0.6509 0.5878; 0.5393 0.9009 0.5856; 0.4538 0.1509 0.5819; 0.9274 0.3383 0.5779; 0.9339 0.6773 0.5177; 0.0622 0.9360 0.5162; 0.9541 0.1763 0.5085; 0.0514 0.4431 0.5051; 0.4677 0.6130 0.4998; 0.5397 0.8716 0.4985; 0.5392 0.3658 0.4969; 0.4713 0.1181 0.4954; 0.0873 0.8110 0.4368; 0.9202 0.0570 0.4281; 0.0892 0.3187 0.4268; 0.5360 0.6292 0.4147; 0.5272 0.8802 0.4108; 0.4578 0.1279 0.4086; 0.0362 0.5845 0.4067; 0.5603 0.3812 0.4051; 0.9462 0.1650 0.3484; 0.0312 0.9033 0.3462; 0.0240 0.3933 0.3366; 0.4477 0.6206 0.3318; 0.5088 0.8621 0.3244; 0.4678 0.1178 0.3182; 0.5112 0.3781 0.3130; 0.9442 0.6249 0.3118; 0.9724 0.1010 0.2600; 0.0072 0.8224 0.2557; 0.0115 0.3793 0.2490; 0.4699 0.6075 0.2427", "F": "0.4573 0.1430 0.7541; 0.4968 0.9085 0.2396", "Zr": "0.3983 0.7236 0.7271; 0.2134 0.2601 0.7144; 0.7244 0.2516 0.6296; 0.7433 0.7631 0.6277; 0.2725 0.7642 0.5395; 0.2501 0.2767 0.5391; 0.7409 0.7404 0.4603; 0.7492 0.2323 0.4512; 0.2650 0.7544 0.3747; 0.2901 0.2613 0.3644; 0.8225 0.2556 0.2881; 0.6743 0.7408 0.2750", "Hf": "0.8043 0.4896 0.7173; 0.6592 0.0010 0.7087; 0.2790 0.5211 0.6373; 0.2311 0.9856 0.6255; 0.7548 0.5065 0.5479; 0.7294 0.0293 0.5406; 0.2575 0.9895 0.4556; 0.2939 0.4840 0.4517; 0.7059 0.0101 0.3653; 0.7449 0.5177 0.3630; 0.2020 0.9649 0.2828; 0.2329 0.5050 0.2824"}}, "notes_on_the_results": {"doubts": ["By formal charges, the crystal's polarisation and any moved ions leave over 11 μC/cm² on each face. So its energy and stress include those of the field and the changed polarisation throughout it, and aren't its faces' own.", "The bare film leaves this phase, so the energy of the change from it includes that, and is only rough. "]}, "run_times": ["a crystal's r²SCAN+rVV10 relaxation in VASP, with steps from PET-MAD, 6 runs (12 to 24 atoms): 219 to 776 s each on 16 vCPUs (AMD EPYC, Intel Xeon).", "a search of the faces with the learned potential PET-MAD, 5 runs (36 to 73 atoms): 232 to 576 s each on 16 vCPUs (AMD EPYC, Intel Xeon).", "a film's r²SCAN+rVV10 relaxation in VASP, with steps from PET-MAD, 18 runs (36 to 73 atoms): 726 to 4,136 s each on 16 vCPUs (AMD EPYC, Intel Xeon).", "relaxations with the learned potential PET-MAD, 5 runs (36 to 73 atoms): 45 to 91 s each on 8 vCPUs (AMD EPYC, Intel Xeon).", "a film's single points in VASP, in r²SCAN+rVV10, r²SCAN, PBEsol and the LDA, with Bader's charges by critic2, 2 runs (36 to 73 atoms): 469 to 1,779 s each on 16 vCPUs (AMD EPYC, Intel Xeon).", "a film's one-shot HSE06 single point in VASP, after one in r²SCAN+rVV10, 2 runs (36 to 73 atoms): 390 to 977 s each on 16 vCPUs (Intel Xeon).", "a film's HSE06 single point in VASP, after one in r²SCAN+rVV10, 2 runs (36 to 73 atoms): 2,094 to 4,664 s each on 32 vCPUs (AMD EPYC).", "a crystal's single points in VASP, in r²SCAN+rVV10, r²SCAN, PBEsol and the LDA, with Bader's charges by critic2, 2 runs (12 to 24 atoms): 192 to 470 s each on 8 vCPUs (AMD EPYC).", "a crystal's one-shot HSE06 single point in VASP, after one in r²SCAN+rVV10 (24 atoms): 182 s on 16 vCPUs (AMD EPYC).", "a crystal's HSE06 single point in VASP, after one in r²SCAN+rVV10, 3 runs (12 to 24 atoms): 653 to 1,308 s each on 32 vCPUs (AMD EPYC, Intel Xeon).", "a crystal's single points in VASP, in r²SCAN+rVV10, r²SCAN, PBEsol and the LDA, with Bader's charges by critic2, 2 runs (12 atoms): 215 to 322 s each on 16 vCPUs (AMD EPYC).", "a crystal's one-shot HSE06 single point in VASP, after one in r²SCAN+rVV10, 3 runs (12 atoms): 125 to 210 s each on 8 vCPUs (AMD EPYC).", "a crystal's HSE06 single point in VASP, after one in r²SCAN+rVV10 (12 atoms): 576 s on 16 vCPUs (Intel Xeon).", "a molecule's r²SCAN+rVV10 relaxation in VASP, and its single points in the other functionals, 2 runs (2 to 3 atoms): 457 to 496 s each on 16 vCPUs (AMD EPYC)."]}